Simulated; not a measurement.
{"formula": "La4C2Br5", "space_group": "Immm", "property": "surface energy and work function", "of": {"face": "(0 1 1)", "termination": "half a plane of Br, with Br at 0.39 Å and La at 2.22 Å beneath it as cut"}, "method": {"name": "r²SCAN+rVV10 on a slab", "program": "dft", "known_error": "In our r²SCAN tests, work functions were 0.2 eV too low on average and up to 0.7 (37 faces of 16 crystals), and five elements' mean surface energies within 21% of measurement; compounds' are untested."}, "notes": ["The surface stress is rough: in our test on one face of a metal, it went from 0.8 to 1.9 N/m with the mesh and the thickness.", "The cut leaves half of one plane on each side, and a face that ends in a whole plane can have very different values.", "The cut breaks 10.1 La–Br (3.16 to 3.52 Å) bonds per nm², for the two new faces together.", "The slab is bare and stoichiometric. A learned potential (PET-OMat) chose its cut and starting positions, from which r²SCAN+rVV10 relaxed it, with its middle held. A reconstruction may have been missed, and no other thickness was tried."], "caution": "Some of these results are doubtful; see the notes after them.", "values": {"surface_energy_J_per_m2": 0.36, "work_function_eV": 3.78, "tensile_surface_stress_averaged_over_directions_N_per_m": 0.2, "outer_atoms_move_out_from_slab_middle_A": {"Br": -0.09}}, "structure": {"cell": {"a": 3.989, "b": 8.294, "c": 18.1}, "sites": [["La", "4g", 0, 0.2949, 0], ["La", "4i", 0, 0, 0.3329], ["C", "4i", 0, 0, 0.4607], ["Br", "2b", 0, 0.5, 0.5], ["Br", "8l", 0, 0.2184, 0.1661]], "relaxed_in": "r²SCAN+rVV10", "starting_structure": "a calculated one from the Materials Project", "slab": {"atoms": 44, "thickness_A": 15.1, "surface_cell": {"a": 7.98, "b": 10.15, "gamma": 78.7}}}, "ground_state": {"method": "r²SCAN+rVV10", "program": "dft", "energy_above_hull_meV_per_atom": 0, "magnetic_order": "none"}, "notes_on_the_results": {"notes": ["The atoms of so soft a crystal can stay where the learned potential left them, with forces under the limit, so the outer atoms' moves are unsure.", "The remaining notes are on the crystal's structure and ground state.", "An estimate puts this formula's other structure higher. It rests on a stored DFT result in the DFT code's r²SCAN, shifted by a fit to the scale of the DFT code's r²SCAN+rVV10. Only the shift depends on a structure that a learned potential relaxed."]}, "run_times": {"this_property": ["The learned potential PET-OMat, first guess at the structure, which DFT may not use (11 atoms): 11 s on 4 vCPUs (Intel Xeon).", "The learned potential PET-OMat, screening and relaxations of candidate slabs, 3 runs (at most 112 atoms): from 72 s (1 face) to 3.2 min (13 faces) on 16 vCPUs (AMD EPYC), summing to 5.8 min.", "r²SCAN+rVV10 relaxation in a fixed cell, 3 runs (cell with vacuum): from 83 s (44 atoms, 20 k-points, 6 steps) to 1.9 min (22 atoms, 50 k-points, 7 steps) on 16 vCPUs (Intel Xeon), summing to 5.0 min.", "r²SCAN+rVV10 single point, 6 runs: from 25 s (22 atoms, 98 k-points, cell with vacuum) to 2.8 min (33 atoms, 56 k-points, cell with vacuum) on 16 vCPUs (Intel Xeon), summing to 8.1 min.", "Together these used 5.0 vCPU-hours.", "These runs were for 3 cuts of its faces together."]}}